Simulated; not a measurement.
{"formula": "LiZnGaF6", "space_group": "P4_2nm", "property": "orbital make-up of the electronic states", "method": {"name": "r²SCAN, with Löwdin's projections of the states", "program": "our DFT code", "known_error": "In our tests on 61 crystals, our DFT code and VASP agreed within 0.05 eV on a centre and 1 point on a share nine times in ten, but another choice of orbitals often changes a share by 10 to 60% of itself, and typically moves a centre by 0.1 eV, or by 0.3 for an early metal's d and 0.7 for a metal's p."}, "notes": ["Our DFT code projects the states on free atoms' orbitals, made orthogonal by Löwdin's method, and our own script averages over energy, so counts and shares are approximate.", "A shell's centre is the mean energy of the middle 80% of its filled states, over all its element's atoms, and its marks are the means around their 10% and 90% points. Its count includes its share of the bonds, so a formally empty shell has one too.", "What a shell has below the lowest energy that is counted, as in the 2s bands of N, O and F, is left out, so its count can be short.", "In our tests against measurement (in arXiv:1505.05245 and arXiv:2007.11150), r²SCAN put the d states of Zn and Cd 1.6 to 3.2 eV too high.", "Energies are from the valence-band top, and states are counted down to −12 eV, or −17 for Zn 3d and Ga 4s. A shell may have gaps between its marks, so its centre is a mean and needn't be a level. Weight in a distant band can pull a mark far out, and the centre too.", "The shares of the highest filled and the lowest empty state are means over any states that are degenerate with them. Those within 0.3 eV can differ, since a flatter band nearby can outweigh that state.", "The remaining notes are on the crystal's structure and ground state.", "The gap of a halide in r²SCAN is typically 25 to 35% too narrow, by our tests."], "caution": "Some of these results are doubtful; see the notes after them.", "values": {"filled_shells": {"Zn 3d": {"electrons_per_atom": 10.0, "centre_eV": -2.43, "lower_mark_eV": -4.1, "upper_mark_eV": -0.3}, "Ga 4s": {"electrons_per_atom": 0.4, "centre_eV": -5.7, "lower_mark_eV": -5.9, "upper_mark_eV": -3.8}, "Ga 4p": {"electrons_per_atom": 0.5, "centre_eV": -3.66, "lower_mark_eV": -4.6, "upper_mark_eV": -1.9}, "F 2p": {"electrons_per_atom": 5.7, "centre_eV": -2.29, "lower_mark_eV": -4.6, "upper_mark_eV": -0.8}}, "shares_within_0.3_eV_of_the_valence_band_top_percent": {"F 2p": 60, "Zn 3d": 38, "the rest": 1}, "shares_within_0.3_eV_of_the_conduction_band_bottom_percent": {"Ga 4s": 23, "F 2p": 8, "Ga 4p": 1, "the rest": 69}, "shares_of_the_highest_filled_state_percent": {"F 2p": 61, "Zn 3d": 38, "the rest": 1}, "shares_of_the_lowest_empty_state_percent": {"Ga 4s": 22, "F 2p": 6, "the rest": 72}}, "structure": {"cell": {"a": 4.624, "c": 9.029}, "sites": [["Li", "2a", 0, 0, 0], ["Zn", "2a", 0, 0, 0.33], ["Ga", "2a", 0, 0, 0.6658], ["F", "4c", 0.1923, 0.1923, 0.8229], ["F", "4c", 0.193, 0.193, 0.5086], ["F", "4c", 0.2096, 0.2096, 0.1653]], "relaxed_in": "r²SCAN", "starting_structure": "a guess, made by putting other elements into another crystal's structure, and relaxing or resizing it with learned potentials"}, "ground_state": {"method": "r²SCAN", "program": "our DFT code", "energy_above_hull_meV_per_atom": 0, "magnetic_order": "none"}, "notes_on_the_results": {"notes": ["The rest of the states lies in shells that aren't named, such as most elements' outer s, or in no orbital, as between the atoms. At the conduction-band bottom it is so large that the named shells are a poor description. Most metals' empty p shells aren't projected on, so their neighbours' counts and shares take in part of that weight."]}, "run_times": {"this_property": ["Our DFT code, r²SCAN single point with density of states (18 atoms, 108 k-points, 864-point k-mesh for the density of states): 19 s on 16 vCPUs (Intel Xeon)."]}}